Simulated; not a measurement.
{"formula": "ZnIn2TeSe3", "space_group": "P1", "property": "point defect", "of": {"defect": "Li on Zn's site"}, "method": {"name": "r²SCAN+rVV10 supercell at one k-point, searched from several starting structures in PBEsol, corrected for its size, and set against HSE06's band edges", "program": "VASP 6.6.1, with our DFT code for the band edges and the permittivity, and pydefect 0.10.1 for the correction", "known_error": "Twenty-four acceptors' levels were 0.26 eV from measured ones on average, and mostly too deep, and localised holes were up to 0.8 eV too deep; formation energies were 0.5 eV off for Schottky and Frenkel pairs, nearly all in halides, and a like calculation of neutral oxygen vacancies was 0.8 eV off."}, "notes": ["Charges from +3 to −1 were calculated, in a supercell of 49 atoms whose images lie 11.0 Å apart. There, at one mean-value k-point, away from Γ, VASP relaxed 16 defect structures with PBEsol, and then, with r²SCAN+rVV10, the best at each charge that the defect held. A relaxation stops, often at its first step in the second functional, once it is predicted to gain under 4 meV more in the first or 8 meV in the second, and that gain is counted. One that runs out of steps may have up to 50 meV left. The size correction (after Kumagai and Oba) uses a static permittivity of 10.3 to 11.1 by axis.", "Only the nearest neighbours are listed, so longer bonds may be left out.", "The remaining notes are on the crystal's structure and ground state.", "The gap in r²SCAN+rVV10 is typically 20 to 30% too narrow, by our tests."], "caution": "Some of these results are doubtful; see the notes after them.", "structure": {"cell": {"a": 5.817, "b": 5.836, "c": 7.105, "alpha": 113.3, "beta": 113.18, "gamma": 90.82}, "sites": [["Zn", "1a", 0, 0, 0], ["In", "1a", 0.2588, 0.7745, 0.5139], ["In", "1a", 0.4881, 0.5154, 0.0026], ["Te", "1a", 0.8619, 0.3536, 0.2822], ["Se", "1a", 0.0892, 0.1414, 0.7466], ["Se", "1a", 0.385, 0.9214, 0.26], ["Se", "1a", 0.6464, 0.6243, 0.7455]], "relaxed_in": "r²SCAN+rVV10", "starting_structure": "a calculated one from the Open Quantum Materials Database"}, "values": {"host_band_gap_eV": 1.66, "stable_charges": [0, -1], "further_charges_may_be_stable": true, "transition_levels": [{"charges": "0/-1", "above_valence_band_eV": 0.2, "below_conduction_band_eV": 1.46}], "formation_energy_with_fermi_level_at_valence_band_top_eV": {"0": 1.08, "-1": 1.28}, "formation_energy_with_fermi_level_in_mid_gap_eV": 0.46, "growth_for_these_energies": {"favours_the_defect": "most", "chemical_potentials_from_elements_at_0_K_eV": {"Li": -2.13, "Zn": -1.2}, "in_equilibrium_with": ["the phases into which the crystal would decompose, in its place", "solid ZnIn₂Se₄ from the Materials Project", "solid ZnIn₂Te₄ from the Materials Project", "solid In₂Te₃ from our own calculations", "solid In₂Te₅ from the Materials Project", "solid LiInSe₂ from the Materials Project"]}, "unpaired_electrons": {"0": 1, "-1": 0}, "capture_of_a_carrier": {"charge_before": 0, "captures": "electron", "zero_phonon_line_eV": 1.46, "relaxation_energy_eV": 0.24, "mean_phonon_energy_meV": 26, "huang_rhys_factor": 9.4, "classical_barrier_to_nonradiative_capture_eV": 1.52, "emission_peak_if_radiative_eV": 1.21, "emission_width_at_300_K_eV": 0.27}}, "ground_state": {"method": "r²SCAN+rVV10", "program": "our DFT code", "energy_above_hull_meV_per_atom": 9, "magnetic_order": "none"}, "notes_on_the_results": {"notes": ["Aligned by the mean electrostatic potential, HSE06's valence-band top lies 0.23 eV below r²SCAN+rVV10's, and its conduction-band bottom 0.20 eV above r²SCAN+rVV10's, whose gap is 1.23 eV with the supercell's settings. These values leave out spin–orbit coupling, which narrows the ground state's gap by 0.10 eV. Unless it is said below, a deep level stays put while those edges move, so its depth changes by that edge's shift.", "At the level (0/−1) the hole is localised on a single Te (one with 2 In and 1 Li neighbours), though it is at the point of spreading. Its energy is taken from the orbital that it empties, in the distorted cell with that orbital filled, since r²SCAN would spread it out, and moves with the valence-band top from r²SCAN to HSE06. It isn't known whether the defect can turn positive, since no starting structure put a second hole into the first one's distortion.", "At a charge of −1, it has 3 Se at 2.53 Å and 1 Te at 2.74 Å, where Zn had 3 Se at 2.47 Å and 1 Te at 2.64 Å. At a charge of 0 the defect has the localised hole. 58% of its orbital is on one Te, with 7% on one Se nearby. The Te's bond to Li, of 2.74 Å, lengthens by 0.24 Å, and its 2 bonds to In, of 2.74 Å, lengthen by 0.11 Å.", "These energies put the crystal 9 meV per atom above its competing phases of other formulas, which is within the functional's error, so it is taken as level with them, which narrows the chemical potentials' range or fixes them.", "At a charge of 0 the defect can capture an electron from the conduction-band bottom, which frees 1.46 eV. The atoms then move, and give 0.24 eV to phonons, so the emission peaks at 1.21 eV. Of that relaxation, 0.07 eV is the correction for the cell's size, mostly for the ions' polarisation beyond it. The motion and its forces are only those within the cell. By the forces that set off that motion, the phonons' mean energy is 26 meV, and so the Huang–Rhys factor is 9.4. That makes the band 0.19 eV wide at half its height in the cold, and 0.27 eV at 300 K. The two states' parabolas cross 1.5 eV up, which is the classical barrier to capture without light. Any error in HSE06's gap passes into these energies. For the capture's relaxation, the trapped hole's structure was relaxed again, with a looser limit on the hole's spread, until its atoms came to rest. It then has 63% of its orbital on its two leading atoms, and is bound 0.02 eV more deeply. Its level and structure as given here, and the energy that is freed, are from before that last step. Stiff modes rule the phonons' mean energy, so the Huang–Rhys factor is a lower bound. In our tests in GaN, this method's emission peaks were 0.15 to 0.9 eV too low.", "With the Fermi level at the valence-band top, the formation energy is 2.58 eV at a charge of +1. By these runs that charge is never stable, and in a larger cell the defect may not keep it.", "With the Fermi level less than 0.37 eV below the conduction-band bottom its energy is below zero, so it would form until it had pushed the Fermi level back."]}, "run_times": {"this_property": ["Our DFT code, r²SCAN single point (7 atoms, 4×4×4 k-mesh): 17 s on 4 vCPUs (AMD EPYC).", "Our DFT code, r²SCAN single point (7 atoms, 240 k-points): 18 s on 16 vCPUs (AMD EPYC).", "Our DFT code, r²SCAN single point with band energies (7 atoms, 4×4×4 k-mesh, bands at 196 k-points): 18 s on 16 vCPUs (AMD EPYC).", "Our DFT code, r²SCAN single point with band energies (7 atoms, 4×4×4 k-mesh, bands at 7 k-points): 17 s on 4 vCPUs (AMD EPYC).", "Our DFT code, HSE06 single point with band energies (7 atoms, 100 k-points, bands at 2 k-points): 4.0 min on 16 vCPUs (AMD EPYC).", "Our DFT code, r²SCAN single point with band energies (7 atoms, 100 k-points, bands at 4 k-points): 18 s on 4 vCPUs (AMD EPYC).", "Our DFT code, r²SCAN DFPT Γ-point phonons, permittivity and Born charges with their ground state (7 atoms, 150 k-points, 648-point k-mesh for the density and further k-points of its own for the field's response): 4.7 min on 16 vCPUs (AMD EPYC).", "pydefect, finite-size charge corrections, 24 runs: 2 to 4 s each on 4 vCPUs, summing to 55 s.", "Its runs, timed or not, include those on the perfect crystal, and any on an element, but not those behind its hull of competing phases."]}}